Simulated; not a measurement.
{"formula": "Sn2OF2", "space_group": "C2/m", "property": "surface energy and band edges", "of": {"face": "(0 1 0)", "termination": "Sn, with 2 F at 0.21 Å beneath it as cut"}, "method": {"name": "r²SCAN+rVV10 on a slab, with HSE06 for the band edges that are marked so", "program": "dft", "known_error": "In our tests on ten faces, ionisation energies were on average 0.4 eV off in HSE06 and 0.8 in r²SCAN, and up to 1.1 and 1.7 too low (MgO), and seven faces' affinities 0.3 and 0.4 eV off on average, and up to 0.9 and 1.2; the surface energy is untested."}, "notes": ["Layers, chains or molecules can stay where the learned potential left them, with forces under the limit, so the outer atoms' moves are unsure.", "The cut breaks only long contacts, 8.7 Sn–F (2.72 Å) per nm², for the two new faces together.", "The slab is bare and stoichiometric. A learned potential (PET-OMat) chose its cut and starting positions, from which r²SCAN+rVV10 relaxed it, with its middle held. A reconstruction may have been missed.", "The values leave out spin–orbit coupling.", "The remaining notes are on the crystal's structure and ground state.", "The gap in r²SCAN+rVV10 is typically 20 to 30% too narrow, by our tests."], "caution": "The crystal's structure or ground state is in some doubt; see the notes after the results.", "values": {"surface_energy_J_per_m2": 0.26, "ionisation_energy_eV": 5.65, "electron_affinity_eV": 3.02, "ionisation_energy_hse06_eV": 5.86, "electron_affinity_hse06_eV": 2.73, "gap_at_face_eV": 2.62, "tensile_surface_stress_averaged_over_directions_N_per_m": -0.2, "outer_atoms_move_out_from_slab_middle_A": {"Sn": 0.0}}, "structure": {"cell": {"a": 9.216, "b": 7.872, "c": 5.013, "beta": 97.35}, "sites": [["Sn", "4g", 0, 0.2083, 0], ["Sn", "4i", 0.288, 0, 0.4861], ["O", "4i", 0.1071, 0, 0.1987], ["F", "8j", 0.1768, 0.1816, 0.7046]], "relaxed_in": "r²SCAN+rVV10", "starting_structure": "a measured one from the Crystallography Open Database", "slab": {"atoms": 50, "thickness_A": 19.7, "surface_cell": {"a": 5.01, "b": 9.22, "gamma": 82.7}}}, "ground_state": {"method": "r²SCAN+rVV10", "program": "dft", "energy_above_hull_meV_per_atom": 12, "magnetic_order": "none"}, "notes_on_the_results": {"notes": ["The remaining notes are on the crystal's structure and ground state.", "Learned potentials relaxed some other structures of this formula and put them higher, and DFT didn't calculate them, so one may still be lower."]}, "run_times": {"this_property": ["The learned potential PET-OMat, first guess at the structure, which DFT may not use (10 atoms): 8 s on 4 vCPUs (Intel Xeon).", "The learned potential PET-OMat, screening and relaxations of candidate slabs, 3 runs (at most 128 atoms): from 81 s (1 face) to 2.6 min (12 faces) on 16 vCPUs, summing to 6.0 min.", "r²SCAN+rVV10 relaxation in a fixed cell, 6 runs (cell with vacuum): from 19 s (40 atoms, 12 k-points, 2 steps) to 38 s (50 atoms, 8 k-points, 6 steps) on 16 vCPUs (AMD EPYC), summing to 2.8 min.", "r²SCAN+rVV10 single point, 6 runs (cell with vacuum): from 14 s (30 atoms, 16 k-points) to 29 s (50 atoms, 12 k-points) on 16 vCPUs (AMD EPYC), summing to 1.8 min.", "r²SCAN+rVV10 single point, 6 runs: from 8 s (10 atoms, 72 k-points) to 31 s (30 atoms, 6 k-points, cell with vacuum) on 4 vCPUs (AMD EPYC), summing to 1.9 min.", "r²SCAN+rVV10 single point with band energies, 3 runs (cell with vacuum): from 37 s (50 atoms, 12 k-points, bands at 22 k-points) to 43 s (40 atoms, 16 k-points, bands at 29 k-points) on 16 vCPUs (AMD EPYC), summing to 2.0 min.", "r²SCAN+rVV10 single point with band energies, 2 runs (10 atoms, bands at 1 k-point): 6 s (54 k-points) and 6 s (50 k-points) on 4 vCPUs (AMD EPYC).", "HSE06 single point with band energies (10 atoms, 54 k-points, bands at 4 k-points): 20 s on 16 vCPUs (AMD EPYC).", "HSE06 single point, 3 runs (30 atoms, 6 k-points, cell with vacuum): 3.4 to 4.2 min each on 16 vCPUs (AMD EPYC), summing to 12 min.", "Together these used 6.6 vCPU-hours.", "These runs were for 3 cuts of its faces together."]}}